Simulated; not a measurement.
{"formula": "Ag2PbZrCl8", "space_group": "P-1", "property": "refractive index and optical absorption", "method": {"name": "r²SCAN+rVV10 by independent particles, moved to HSE06's gap, without excitons, local fields, phonons or spin–orbit coupling", "program": "dft", "known_error": "In our tests on 54 crystals with direct gaps over 1.2 eV, it missed the refractive index measured below the gap by 3% on average, while Abbe numbers were about a quarter too high, and absorption near the edge was often only half the measured."}, "notes": ["If p, d or f levels of Pb form a band edge, spin–orbit coupling mixes them, which can brighten a weak or forbidden transition, though not one that parity forbids, and can shrink the spread between polarisations.", "The onsets share the error of HSE06's gap. In our tests on nine compounds of Cu with an early transition metal, HSE06 was usually too wide, by 0.3 eV on average, and in two such oxides of Ag it was within 0.25.", "In our tests on five halides of Tl or Pb, HSE06's gap with the coupling was 0.4 to 1.0 eV narrower than the measured one.", "Coordinates of k are in the reciprocal axes of the conventional cell.", "The remaining notes are on the crystal's structure and ground state.", "r²SCAN+rVV10 puts Cu's and Ag's filled d levels too high, so such a compound's gap is typically 1 to 2 eV too narrow, and can close.", "With spin–orbit coupling a gap in r²SCAN+rVV10 is usually too narrow, so it needn't be nearer the real one than the gap without."], "caution": "Some of these results are doubtful; see the notes after them.", "values": {"refractive_index_at_long_wavelengths": 2.01, "electronic_permittivity": 4.02, "refractive_index_at_589_nm": 2.08, "refractive_index_at_589_nm_by_polarisation": {"at 24° from b": 1.98, "at 25° from c": 2.12, "at 37° from a": 2.14}, "birefringence_at_long_wavelengths": 0.131, "birefringence_at_589_nm": 0.164, "abbe_number": 17, "onset_of_direct_absorption_at_1_per_μm_eV": 3.17, "onset_above_band_gap_eV": 0.01, "onset_of_direct_absorption_at_10_per_μm_eV": 3.88, "direct_absorption_at_589_nm_per_μm": 0, "efficiency_of_an_ideal_solar_cell_0.5_μm_thick_by_direct_absorption_percent": 2.9}, "structure": {"cell": {"a": 6.472, "b": 6.311, "c": 8.265, "alpha": 69.72, "beta": 88.46, "gamma": 78.96}, "sites": [["Ag", "2i", 0.4875, 0.2747, 0.2076], ["Pb", "1a", 0, 0, 0], ["Zr", "1b", 0, 0, 0.5], ["Cl", "2i", 0.0623, 0.2837, 0.2104], ["Cl", "2i", 0.1337, 0.2249, 0.6521], ["Cl", "2i", 0.3558, 0.7792, 0.501], ["Cl", "2i", 0.4135, 0.7398, 0.0849]], "relaxed_in": "r²SCAN+rVV10", "starting_structure": "a calculated one from the Alexandria database"}, "ground_state": {"method": "r²SCAN+rVV10", "program": "dft", "energy_above_hull_meV_per_atom": 45, "magnetic_order": "none"}, "notes_on_the_results": {"notes": ["Every transition is moved up by 0.91 eV, which makes the least direct gap 3.16 eV, as in HSE06. That is also its band gap.", "The transition across r²SCAN+rVV10's least direct gap, at the zone-boundary point k = (0.5, 0, −0.5), is weak: its Kane energy 2|p|²/m is 0.44 eV, as a mean over polarisations. The first transition at that point whose mean Kane energy is 1 eV or more lies 1.62 eV higher.", "Some polarisation reaches 1 per μm at 3.16 eV, and at 3.49 eV all of them do, a spread of 0.32 eV. The first polarisation lies at 41° from c and the last at 35° from b, 85° apart.", "Up to 10 eV, the mean ε₂, smoothed by 0.1 eV, has a peak of 4.8 at 8.8 eV.", "Sunlight (AM1.5G) offers 1.2 mA/cm² above the band gap of 3.16 eV, of which a film 500 nm thick on a mirror, with no reflection at its front, absorbs 1.1. With only the radiative loss of a perfect absorber with that gap, a film's efficiency would be 2.9%.", "Spin–orbit coupling, which is left out, narrows the least direct gap by 0.14 eV, and may move the onsets by as much.", "The remaining notes are on the crystal's structure and ground state.", "The crystal's relaxation moved far from the starting structure."]}, "run_times": {"this_property": ["HSE06 single point with band energies (12 atoms, 40 k-points, bands at 7 k-points): 27 s on 16 vCPUs (Intel Xeon).", "r²SCAN+rVV10 single point with independent-particle optics (12 atoms, 72 k-points, 36-point k-mesh for the optics, 122 bands, k·p interpolation between the k-points): 12 s on 16 vCPUs (AMD EPYC).", "r²SCAN+rVV10 single point with independent-particle optics (12 atoms, 72 k-points, 1 k-point for the optics, 27 empty bands): 8 s on 16 vCPUs (AMD EPYC).", "Together these used 13 vCPU-minutes."]}}